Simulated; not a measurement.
{"material": "amorphous Ti₀.₉Y₀.₁O₁.₉₅ on GaN", "family": "amorphous insulators on GaN and silicon carbide", "design": {"channel": "GaN", "host": "Ti", "guest": "Y", "share": 0.1, "nitrogen": 0}, "what": "one cell of amorphous Ti₀.₉Y₀.₁O₁.₉₅", "formula": "Ti32Y4O70", "method": "Quenched from the melt with the learned potential PET-MAD, which also gave the vibrations, and relaxed with its cell in r²SCAN (our DFT code). The gap with vibrations is from one snapshot, so its difference from the gap at rest is noisy. A gap is at Γ. It passes over one filled level for every 20 anions, and up to as many empty ones that are spread over fewer than ten atoms. The number of empty levels that are passed over is 0 in r²SCAN, 0 in HSE06, and in dielectric-dependent PBE0 0 at rest and 3 in the snapshot. So those four gaps may not all end on the same level. With no empty level passed over in each, and the same filled ones, the gaps would be 3.34, 4.50, 4.99 and 4.48 eV. Our DFT code is version 0.2.0, and VASP is version 6.6.1, in our patched build r10. PET-MAD gives forces in two ways, as the gradient of its energy and by a quicker direct prediction, which needn't agree with it. This cell was quenched with the gradient, and the glasses in the method's own check against measurements with the direct forces. The optical permittivity is from r²SCAN in VASP.", "check_against_measurements": {"summary": "Barriers for holes were compared with 18 photoemission values from three groups, mostly of simple oxides on GaN. A change of insulator within one group's values was 0.63 eV off, against 1.03 eV for predicting no change, but among the metal oxides alone it was hardly better than predicting no change. Barriers for electrons failed the same check (1.6 eV off, no better than no change), and oxynitrides, the interface's own dipole and the other properties are unchecked.", "properties": {"barrier for holes": {"bar": "missed, with an error in a change of 0.63 eV, where 0.5 was allowed and predicting no change gives 1.03", "least_change_taken_as_resolved": "0.65 eV"}}, "failed": {"barrier for electrons": "an error in a change of 1.63 eV, against a bar of 0.50 and 1.60 for predicting no change"}}, "known_limit": "Against 12 measured cases on GaN and SiC, ten of this method's conduction edges were within about 0.8 eV, as often high as low. MgO's was about 3 eV too low, and that of an oxide of Al and Ti 1.5 eV too high. So a change in the barrier for electrons between insulators was no better than predicting none.", "caveats": ["By our own rule, a cell is partly crystallised if its cations' strongest Bragg peak is over half a perfect crystal's. Glassy ones have 0.15 to 0.4 of it, and some lie between.", "The hybrid's gaps of these glasses can miss those of real films by about 2 eV either way. Silica's is 9.9 eV against a measured 8.9 (Afanas'ev and Stesmans, 2000), and MgO's barriers on GaN are 2.3 eV for holes and 0.1 for electrons, against a measured 1.2 and 2.8 (Supardan and colleagues, 2019)."], "quench_ps": 13.8, "partly_crystallised": false, "density_g_cm3": 3.474, "optical_permittivity_zz": 4.542, "gap_ev": {"r2scan": 3.336, "hse06": 4.499, "dielectric_dependent_pbe0": 4.986, "dielectric_dependent_pbe0_with_vibrations": 4.911}, "cations": {"Ti": {"anions_around": 5.094, "median_bond_angstrom": 1.894}, "Y": {"anions_around": 7.5, "median_bond_angstrom": 2.346}}, "largest_force_left_ev_angstrom": 0.053, "structure_from_learned_potential": {"lattice_angstrom": [[11.266, 0.0, 0.0], [0.0, 11.266, 0.0], [0.0, 0.0, 11.266]], "sites_fractional": [["O", 0.6173, 0.2349, 0.7219], ["O", 0.9972, 0.0212, 0.4504], ["O", 0.1114, 0.7354, 0.8935], ["O", 0.4375, 0.4702, 0.1043], ["O", 0.1371, 0.3296, 0.6197], ["O", 0.2674, 0.2634, 0.9959], ["Ti", 0.4567, 0.3192, 0.2105], ["Ti", 0.8926, 0.5871, 0.6362], ["Ti", 0.4536, 0.645, 0.0895], ["Ti", 0.1364, 0.2905, 0.313], ["Ti", 0.133, 0.9395, 0.4637], ["Ti", 0.5129, 0.4147, 0.958], ["Ti", 0.8652, 0.953, 0.216], ["O", 0.8412, 0.8233, 0.2986], ["O", 0.1158, 0.1727, 0.2023], ["O", 0.3536, 0.7244, 0.4445], ["Ti", 0.4581, 0.1987, 0.7537], ["O", 0.3024, 0.0055, 0.0945], ["O", 0.2799, 0.7015, 0.7064], ["Ti", 0.3803, 0.0108, 0.2884], ["O", 0.8054, 0.0906, 0.2879], ["O", 0.1104, 0.8727, 0.6471], ["Y", 0.5992, 0.4332, 0.6779], ["Ti", 0.1073, 0.4667, 0.5464], ["O", 0.0672, 0.5996, 0.6475], ["O", 0.1665, 0.6604, 0.2174], ["O", 0.7893, 0.0614, 0.7868], ["O", 0.6553, 0.4495, 0.8895], ["O", 0.3206, 0.7305, 0.0481], ["Y", 0.6902, 0.1783, 0.1274], ["Y", 0.2883, 0.5448, 0.3367], ["Ti", 0.2534, 0.2173, 0.5844], ["O", 0.4267, 0.4051, 0.3484], ["Ti", 0.5147, 0.702, 0.7972], ["O", 0.4545, 0.5644, 0.7233], ["O", 0.4496, 0.6321, 0.2599], ["O", 0.2212, 0.9906, 0.3284], ["O", 0.774, 0.953, 0.0881], ["Ti", 0.1833, 0.003, 0.7311], ["O", 0.5569, 0.992, 0.0605], ["O", 0.8167, 0.6897, 0.5385], ["O", 0.2652, 0.5286, 0.5338], ["O", 0.4562, 0.9555, 0.4285], ["Ti", 0.1605, 0.196, 0.899], ["O", 0.8718, 0.4855, 0.9699], ["O", 0.4965, 0.6002, 0.9402], ["O", 0.4468, 0.3477, 0.8259], ["Ti", 0.7653, 0.6974, 0.3879], ["O", 0.6611, 0.668, 0.776], ["O", 0.027, 0.9255, 0.1896], ["Ti", 0.0279, 0.7396, 0.2608], ["O", 0.8547, 0.1863, 0.9902], ["O", 0.5881, 0.7437, 0.1174], ["Ti", 0.9101, 0.3462, 0.0399], ["O", 0.0927, 0.0765, 0.993], ["O", 0.5195, 0.844, 0.9018], ["O", 0.7735, 0.7261, 0.9685], ["O", 0.5168, 0.0474, 0.6672], ["O", 0.6226, 0.7734, 0.4042], ["O", 0.9712, 0.2634, 0.3785], ["Ti", 0.6428, 0.8539, 0.0229], ["O", 0.4325, 0.1574, 0.2422], ["O", 0.7178, 0.5461, 0.342], ["O", 0.0278, 0.3932, 0.1557], ["O", 0.1105, 0.4497, 0.3798], ["O", 0.516, 0.5476, 0.5106], ["Ti", 0.1342, 0.7281, 0.7292], ["Ti", 0.1482, 0.0324, 0.1404], ["Ti", 0.9321, 0.7577, 0.9368], ["Ti", 0.7716, 0.5695, 0.8694], ["O", 0.6919, 0.9556, 0.5714], ["O", 0.4015, 0.2625, 0.6057], ["Ti", 0.5375, 0.9206, 0.5692], ["Y", 0.8946, 0.4393, 0.3202], ["O", 0.0465, 0.0964, 0.7812], ["Ti", 0.5887, 0.4438, 0.395], ["O", 0.0912, 0.7982, 0.4031], ["Ti", 0.1696, 0.6739, 0.0425], ["O", 0.2585, 0.1683, 0.7589], ["O", 0.1961, 0.523, 0.0017], ["O", 0.9322, 0.913, 0.911], ["Ti", 0.8875, 0.1367, 0.4269], ["O", 0.8098, 0.3344, 0.1635], ["O", 0.2518, 0.37, 0.2128], ["Ti", 0.6971, 0.0976, 0.6608], ["O", 0.6602, 0.3658, 0.5041], ["O", 0.4872, 0.7825, 0.6445], ["O", 0.4453, 0.1053, 0.8907], ["O", 0.7912, 0.4902, 0.7162], ["O", 0.9088, 0.6661, 0.7961], ["O", 0.2302, 0.045, 0.5732], ["O", 0.0027, 0.72, 0.0843], ["Ti", 0.173, 0.3799, 0.0665], ["O", 0.2762, 0.9441, 0.8406], ["O", 0.607, 0.3189, 0.2671], ["O", 0.9314, 0.628, 0.3151], ["Ti", 0.3903, 0.6294, 0.5851], ["Ti", 0.4151, 0.9751, 0.9662], ["Ti", 0.4706, 0.7714, 0.343], ["O", 0.4256, 0.8709, 0.2258], ["O", 0.8005, 0.1672, 0.5545], ["O", 0.9365, 0.4731, 0.5256], ["O", 0.547, 0.2835, 0.0499], ["O", 0.2299, 0.2287, 0.4204], ["O", 0.0592, 0.3151, 0.9415], ["Ti", 0.9173, 0.0698, 0.8827]]}, "structure_after_r2scan": {"lattice_angstrom": [[11.22, 0.044, -0.046], [0.044, 11.239, -0.049], [-0.046, -0.049, 11.401]], "sites_fractional": [["O", 0.6187, 0.23, 0.7294], ["O", 0.9976, 0.0185, 0.45], ["O", 0.1093, 0.7306, 0.8897], ["O", 0.4426, 0.4697, 0.1041], ["O", 0.1423, 0.3365, 0.6189], ["O", 0.2665, 0.259, 0.0025], ["Ti", 0.4586, 0.3196, 0.207], ["Ti", 0.8921, 0.5904, 0.6346], ["Ti", 0.4489, 0.6447, 0.0845], ["Ti", 0.1442, 0.2883, 0.3177], ["Ti", 0.135, 0.9363, 0.4647], ["Ti", 0.5138, 0.4126, 0.9578], ["Ti", 0.8624, 0.9535, 0.2158], ["O", 0.8411, 0.8222, 0.295], ["O", 0.1206, 0.1717, 0.2074], ["O", 0.3585, 0.7295, 0.4431], ["Ti", 0.4572, 0.1932, 0.7604], ["O", 0.2925, 0.9992, 0.0855], ["O", 0.293, 0.7019, 0.7153], ["Ti", 0.3811, 0.02, 0.3083], ["O", 0.8089, 0.0929, 0.2899], ["O", 0.1178, 0.8708, 0.6424], ["Y", 0.5956, 0.4221, 0.6758], ["Ti", 0.1105, 0.4723, 0.5454], ["O", 0.0691, 0.6053, 0.6488], ["O", 0.1652, 0.6623, 0.2137], ["O", 0.7925, 0.0596, 0.7879], ["O", 0.6531, 0.4488, 0.8869], ["O", 0.3172, 0.7367, 0.0467], ["Y", 0.6961, 0.1812, 0.1279], ["Y", 0.2869, 0.5491, 0.3339], ["Ti", 0.2564, 0.2204, 0.5872], ["O", 0.4316, 0.4116, 0.3411], ["Ti", 0.5005, 0.6966, 0.7977], ["O", 0.4569, 0.5569, 0.715], ["O", 0.4383, 0.6413, 0.2513], ["O", 0.2213, 0.9881, 0.3335], ["O", 0.7686, 0.9571, 0.0902], ["Ti", 0.1804, 0.0063, 0.728], ["O", 0.5513, 0.9875, 0.0567], ["O", 0.8206, 0.6946, 0.5355], ["O", 0.2666, 0.5364, 0.5285], ["O", 0.459, 0.962, 0.4412], ["Ti", 0.1615, 0.1957, 0.9019], ["O", 0.87, 0.4876, 0.9658], ["O", 0.48, 0.5933, 0.9341], ["O", 0.4442, 0.344, 0.8303], ["Ti", 0.7714, 0.6922, 0.385], ["O", 0.6513, 0.6716, 0.7893], ["O", 0.0252, 0.9251, 0.1894], ["Ti", 0.0265, 0.7421, 0.2575], ["O", 0.8525, 0.1901, 0.9899], ["O", 0.5832, 0.7412, 0.111], ["Ti", 0.9089, 0.3502, 0.0368], ["O", 0.0825, 0.0825, 0.9961], ["O", 0.511, 0.8399, 0.9018], ["O", 0.7732, 0.7298, 0.969], ["O", 0.5152, 0.0431, 0.6786], ["O", 0.6265, 0.767, 0.3914], ["O", 0.9773, 0.262, 0.3809], ["Ti", 0.6388, 0.8515, 0.0184], ["O", 0.4237, 0.1609, 0.2441], ["O", 0.724, 0.5361, 0.3499], ["O", 0.0279, 0.3946, 0.1517], ["O", 0.1123, 0.4497, 0.3797], ["O", 0.5202, 0.5461, 0.5051], ["Ti", 0.1452, 0.7297, 0.7298], ["Ti", 0.1449, 0.0318, 0.1381], ["Ti", 0.9304, 0.7569, 0.9348], ["Ti", 0.7682, 0.5705, 0.8625], ["O", 0.6919, 0.954, 0.5749], ["O", 0.4061, 0.2615, 0.6117], ["Ti", 0.5375, 0.9206, 0.5792], ["Y", 0.9019, 0.4376, 0.3173], ["O", 0.0452, 0.0956, 0.7834], ["Ti", 0.5932, 0.4343, 0.3945], ["O", 0.0894, 0.7965, 0.3993], ["Ti", 0.1679, 0.6754, 0.0405], ["O", 0.2566, 0.1709, 0.7591], ["O", 0.2004, 0.5233, 0.0048], ["O", 0.9325, 0.9132, 0.9142], ["Ti", 0.8909, 0.1374, 0.4291], ["O", 0.811, 0.3391, 0.1612], ["O", 0.2523, 0.3714, 0.214], ["Ti", 0.7018, 0.097, 0.6634], ["O", 0.6519, 0.3499, 0.5054], ["O", 0.492, 0.776, 0.6423], ["O", 0.438, 0.1046, 0.8947], ["O", 0.7831, 0.4959, 0.7086], ["O", 0.9019, 0.6645, 0.7948], ["O", 0.2274, 0.0497, 0.5723], ["O", 0.0018, 0.7209, 0.0806], ["Ti", 0.1729, 0.3806, 0.0685], ["O", 0.2698, 0.9444, 0.8379], ["O", 0.6098, 0.3118, 0.2675], ["O", 0.9305, 0.627, 0.3097], ["Ti", 0.3995, 0.6289, 0.5782], ["Ti", 0.4091, 0.9716, 0.967], ["Ti", 0.472, 0.7747, 0.3391], ["O", 0.4307, 0.8883, 0.234], ["O", 0.8064, 0.1639, 0.559], ["O", 0.9395, 0.4773, 0.525], ["O", 0.5479, 0.2808, 0.0515], ["O", 0.2415, 0.2283, 0.4224], ["O", 0.0607, 0.3171, 0.9393], ["Ti", 0.9197, 0.0706, 0.8875]]}, "run_times": ["r²SCAN and HSE06 on the channel's crystal in our DFT code (4 atoms): 11 s on 16 vCPUs (Intel Xeon).", "melt and quench of the insulator on the channel with PET-MAD, 10 runs (286 atoms): 1,001 to 1,907 s each on 16 vCPUs (AMD EPYC).", "r²SCAN relaxation of the stack in our DFT code, 10 runs (376 atoms): 337 to 769 s each on 16 vCPUs (AMD EPYC, Intel Xeon).", "melt, quench and vibrations of the glass with PET-MAD, on its energy's gradient, 6 runs (106 atoms): 2,043 to 2,252 s each on 4 vCPUs (Intel Xeon).", "r²SCAN relaxation of the glass in our DFT code, 6 runs (106 atoms): 168 to 491 s each on 16 vCPUs (AMD EPYC, Intel Xeon).", "levels of the glass in our DFT code, once with HSE06 and twice with dielectric-dependent PBE0, 6 runs (106 atoms): 276 to 435 s each on 16 vCPUs (AMD EPYC)."]}